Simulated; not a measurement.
{"formula": "Ba2InO3Cl", "space_group": "P4/nmm", "property": "band gap under pressure", "method": {"name": "r²SCAN, from cells of slightly less and more volume with the shape and atoms relaxed, at 0 K", "program": "dft", "known_error": "In our tests of r²SCAN on nine mostly stiff crystals without moments, the gap's dE/d ln V was on average 1.0 eV from the measured one and its dE/dP 7 meV per GPa, though a soft crystal's error per GPa can be many times that."}, "notes": ["The remaining notes are on the crystal's structure and ground state.", "The gap in r²SCAN is typically 20 to 30% too narrow, by our tests."], "structure": {"origin_choice": 2, "cell": {"a": 4.238, "c": 15.067}, "sites": [["Ba", "2c", 0.25, 0.25, 0.0946], ["Ba", "2c", 0.25, 0.25, 0.3511], ["In", "2c", 0.25, 0.25, 0.7868], ["O", "2c", 0.25, 0.25, 0.9255], ["O", "4f", 0.75, 0.25, 0.237], ["Cl", "2c", 0.25, 0.25, 0.5751]], "relaxed_in": "r²SCAN", "starting_structure": "a calculated one from the Materials Project"}, "values": {"gap_slope_with_pressure_meV_per_GPa": 59.2, "gap_slope_with_log_volume_eV": -4.12, "least_direct_gap_slope_with_log_volume_eV": -5.44, "hydrostatic_bulk_modulus_GPa": 69.7}, "ground_state": {"method": "r²SCAN", "program": "dft", "energy_above_hull_meV_per_atom": 0, "band_gap_eV": 2.65, "magnetic_order": "none"}, "notes_on_the_results": {"notes": ["With 2% less and more volume (steps of 0.02 in ln V), and the shape and atoms relaxed, the pressure changes by +1.52 and −1.27 GPa, which is a bulk modulus of 69.7 GPa. Each 1% of volume changes a by 0.24% and c by 0.53%.", "The r²SCAN gap changes by +89 meV when squeezed and by −76 meV when stretched, so dE/d ln V is −4.12 eV and dE/dP is 59.2 meV per GPa.", "The least direct gap changes by +115 meV when squeezed and by −103 meV when stretched, so its dE/d ln V is −5.44 eV and its dE/dP is 78.1 meV per GPa."]}, "run_times": {"this_property": ["r²SCAN relaxation in a fixed cell, 7 runs (14 atoms, 243 k-points): from 12 s (2 steps) to 17 s (4 steps) on 16 vCPUs (AMD EPYC), summing to 98 s.", "r²SCAN single point with band energies, 3 runs (14 atoms, 32 k-points, bands at 28 k-points): 15 to 19 s each on 4 vCPUs (AMD EPYC), summing to 50 s.", "Together these used 29 vCPU-minutes."]}}